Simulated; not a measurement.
{"formula": "Hf2ZnC", "space_group": "R-3m", "property": "optical response and colour of a metal", "method": {"name": "r²SCAN", "program": "dft", "known_error": "In our tests on 21 metals, its reflectance near 633 nm missed the measured one by 4 percentage points in the median, but by 19 to 28 in copper, TiN and AuAl₂, and in an earlier test by 38 in VN."}, "notes": ["The spectrum is that of independent particles, without local fields or spin–orbit coupling. The free electrons' damping isn't calculated, but taken as 0.1 eV. The transitions between bands are smeared by 0.1 eV, and their lifetimes, which would smooth peaks and dips, are left out.", "A reflectance is a flat surface's at normal incidence, and the colour is that of its mirror reflection in daylight. They and ε are means over polarisations. The film is free-standing and has that mean ε, and the sunlight is AM1.5G. The sphere is far smaller than the wavelength, and a value for a range is a mean over photon energy. The dip is the lowest clear local minimum from 390 to 750 nm, and its place is only rough.", "The lowest plasmon is taken as the first energy at which ε₁ rises through zero with an ε₂ under 2, or under 5 if that zero is sharp. The strongest peak of energy loss can lie far higher. Over 8 eV ε₁ often grazes zero, so the plasmon can be many eV wide, and another zero could have counted. Its energy hasn't been tested against measurement."], "values": {"unscreened_plasma_energy_of_free_electrons_eV": 4.14, "least_unscreened_plasma_energy_over_polarisations_eV": 3.26, "polarisation_of_plasmon_and_onset": "across c", "lowest_plasmon_eV": 16.42, "interband_onset_eV": null, "reflectance_percent": {"450 nm": 43, "550 nm": 40, "633 nm": 48, "650 nm": 51}, "permittivity_at_633_nm": {"ε1": -1.5, "ε2": 12}, "dip_in_reflectance": {"wavelength_nm": 490, "reflectance_percent": 37}, "interband_ε2": {"0.5 eV": 13, "0.75 eV": 17, "1 eV": 25, "1.25 eV": 29, "1.5 eV": 33, "2 eV": 11, "3 eV": 15, "5 eV": 7.3}, "plasmonic_quality_−ε1/ε2_at_633_nm": 0.13, "colour_CIELAB": {"L*": 70, "a*": 7, "b*": -1, "C*": 7}, "sunlight_absorbed_by_an_opaque_piece_percent": 48, "daylight_through_a_10_nm_film_percent": 38, "width_of_hyperbolic_range_eV": 0.0, "absorption_of_a_small_sphere_in_water_um2_per_um3": {"400 to 700 nm": 16, "700 to 1350 nm": 4.9}, "mean_interband_ε2_from_800_to_2500_nm": 24}, "structure": {"cell": {"a": 3.261, "c": 20.846}, "sites": [["Hf", "6c", 0, 0, 0.2274], ["Zn", "3a", 0, 0, 0], ["C", "3b", 0, 0, 0.5]], "relaxed_in": "r²SCAN", "starting_structure": "a calculated one from the Alexandria database"}, "ground_state": {"method": "r²SCAN", "program": "dft", "energy_above_hull_meV_per_atom": 57, "magnetic_order": "none"}, "notes_on_the_results": {"notes": ["The free electrons' plasma energy is 4.14 eV (4.5 across c and 3.3 along c). The plasmon is given for light polarised across c, where the crystal conducts best. That polarisation's ε₁ first rises through zero at 0.81 eV, but with an ε₂ of 24 that is too damped to count as a plasmon. The lowest zero that is sharp, or has little loss, is the plasmon at 16.42 eV.", "Up to 8 eV, the mean ε₂ of the transitions between bands has local peaks of 35 at 1.4 eV and 15 at 2.9 eV. For light polarised across c, the ε₂ of the transitions between bands is already over 1 at 0.3 eV, the lowest energy that is looked at, so no onset is given. A clear window, in which it stays under 1 just above the plasmon, is looked for only where the plasmon lies under 5 eV.", "At 633 nm, depending on the polarisation, it reflects 45% across c and 52% along c, a contrast of 6 points by the unrounded values.", "Between 0.5 and 5 eV, a small sphere of it in water absorbs with its most prominent peak at 1.97 eV, where its cross-section for each volume is 18 μm² per μm³ and ε is −1.1 + 9.8i for the polarisation that absorbs most. By 5 eV that cross-section has risen further, to 60. The sphere's plasmon needs ε₁ near −3.5 and a small ε₂.", "From 6.11 eV to 7.48 eV, ε₁ is negative for one polarisation and positive for another, and that is the widest of several such stretches. But to count as hyperbolic it has to be larger in size than ε₂ in both, and no such range is 0.05 eV wide. Within that stretch it comes nearest at 6.35 eV, where ε is −0.88 + 5.0i across c and 0.85 + 4.8i along c.", "The remaining notes are on the crystal's structure and ground state.", "Another structure of this formula, one from Alexandria in space group Cmcm, lies 41 meV per atom below the crystal."]}, "run_times": {"this_property": ["r²SCAN single point with independent-particle optics (4 atoms, 1,323 k-points, 65 bands, k·p interpolation between the k-points): 46 s on 4 vCPUs (Intel Xeon)."]}}